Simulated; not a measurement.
{"property": "core-level binding energies and their shifts (XPS)", "surface": "amorphous HfO₂ with 6.7 OH per nm²", "species": "What this step leaves on the surface.", "step": "Later ligand exchange, on amorphous HfO₂ with 6.7 OH per nm²: first Hf(NMe₂)₄ binds at O–H and loses NMe₂ as HNMe₂; and in this step the grafted group loses NMe₂ as HNMe₂ to another O–H", "equation": "O–H* + O–Hf(NMe₂)₃* → (O)₂Hf(NMe₂)₂* + HNMe₂", "notation": "A star marks what is bound to the surface. The atoms before a grafted atom count the surface's hydrogens that its ligands have taken, and it may be bonded to more. NMe₂ is dimethylamido.", "molecules": ["Hf(NMe₂)₄, tetrakis(dimethylamido)hafnium (TDMAH)", "HNMe₂, dimethylamine"], "structure_from": "r²SCAN+rVV10 in our DFT code relaxed it, after a search with a learned potential. In that functional the step's energy is -0.18 eV, where a negative one is downhill. That doesn't show that the step occurs, and the product may have lower forms.", "series": ["Core levels after a step on several surfaces: first Hf(NMe₂)₄ binds at X–H and loses NMe₂ as HNMe₂; and in this step the grafted group loses NMe₂ as HNMe₂ to another X–H, changing the surface", "Core levels after a step on amorphous HfO₂ with 6.7 OH per nm²: first M(NMe₂)₄ binds at O–H and loses NMe₂ as HNMe₂; and in this step the grafted group loses NMe₂ as HNMe₂ to another O–H, changing the central atom M", "Core levels after a step on amorphous HfO₂ with 6.7 OH per nm²: first HfL₄ binds at O–H and loses L as HL; and in this step the grafted group loses L as HL to another O–H, changing the ligand L", "Core levels after a step on amorphous HfO₂ with 6.7 OH per nm²: first a precursor of Hf binds at O–H and loses NMe₂ as HNMe₂; and in this step the grafted group loses NMe₂ as HNMe₂ to another O–H, changing the rest of the precursor", "Core levels after a step on amorphous HfO₂ with 6.7 OH per nm²: Hf(NMe₂)₄ loses one NMe₂ after another, the first as it arrives from the gas, changing the number of ligands already lost"], "slab": "The slab was cut from a glass that the learned potential PET-MAD-S 1.6 quenched from the melt, and that r²SCAN+rVV10 relaxed to zero stress. Its lower part is held, and carries three split water molecules. That potential placed the water, and annealed the slab, and r²SCAN+rVV10 then chose among several forms. Here its cell has 63 O, 29 Hf, 24 H, 4 C and 2 N in all, on 1.19 nm², which makes 0.84 of the added species per nm². This is one patch of 1.2 nm² of one glass, whose sites differ from each other and from other patches'.", "definition": "A binding energy is the energy that takes one electron out of that atom's core shell, with the other electrons relaxed and the nuclei held, as in the main line of an X-ray photoelectron spectrum (XPS). It counts from the clean face's vacuum level, with the substrate's own lines held where they are on the clean face, as spectra are aligned in practice. A measured spectrum counts from the sample's Fermi level, and so lies several eV lower, so it's the distances between the lines here, the substrate's included, that compare with one. A shift is this line less the other, so that a positive one is a higher binding energy. Its initial-state part is the change in the depth of the shell's Kohn–Sham level without a hole, and its final-state part is the rest, which is negative where the hole is better screened. Satellites, multiplets and vibrations are left out.", "method": "Plane-wave PAW DFT in VASP 6.6.1, in r²SCAN, HSE06 and PBEsol, all on that one structure, with a cutoff of 450 eV, real-space projectors, Gaussian smearing of 0.05 eV, the Γ point, and the Coulomb kernel cut off across the vacuum. The PAW files are O, Hf_sv_GW, H, C and N_GW. Each energy is the difference of two self-consistent total energies, with and without the hole (ΔSCF). The hole is spherical and has no spin, and the rest of the core is frozen. The runs have no spin. The electron leaves the slab. Our own classical correction turns the thin slab, with a hole in every cell, into a thick solid with one hole. It treats the hole as a charge in a layered dielectric (after Komsa and Pasquarello, Phys. Rev. Lett. 110, 095505, 2013), whose permittivity is the slab's own answer to a field in r²SCAN. With a hole the bands' fillings are held, with few or no empty bands, so VASP's warnings of too few bands and of their order are expected. The energy is minimised until a step gains under 3 meV, or for at most 16 steps (twice, if those still gain over 30), in PBEsol from the ground state's orbitals, and then in each other functional from the last one's. That aims at the state which grows out of the ground state, though where the hole pulls an empty level down, electrons can drift into it. Charges are Bader's, from critic2, and count the hole's own. They're only a rough guide to a shift, since a hole makes its atom's basin swell, and the border between two atoms of one element moves easily. So a species' gain of Bader electrons overstates what the hole draws from the slab, most of all where its atom is bonded to the surface. A bond here is a distance within about 0.4 Å of the sum of two covalent radii.", "scale": "The calculation gives only differences, so each functional is made to match one measured line of each element, which no shift depends on: Hf 4f7/2 at 14.2 eV from the Fermi level in hafnium (as given by the X-Ray Data Booklet), with HSE06 made to match r²SCAN on HfCl4 gas instead; N 1s at 405.52 eV in NH3 gas (as given by Jana and Herbert, 2023); C 1s at 290.84 eV in CH4 gas (as given by Wang and Chong, 2025); O 1s at 539.9 eV in H2O gas (as given by Ozaki et al., 2016). ", "known_errors": "Our lab check was on OH, water and small molecules on oxides, half of them on TiO₂. r²SCAN missed 14 measured shifts between two lines of one element in one sample by 0.30 eV on average, or 11% of their mean size (HSE06 by 0.31 eV and PBEsol by 0.29 eV), and by 1.1 at most, and had the right sign in 14 of the 14 of 0.2 eV or more. It missed 4 distances between lines of unlike elements by 0.34 eV on average, or 0.16% (HSE06 by 0.26 eV and PBEsol by 0.53 eV), and by 0.5 at most. That met our own marks. It had no case like this one, with such a species on this sort of substrate, so these values' errors may be larger. A transition metal's own line in a compound is less sure: r²SCAN missed 6 measured shifts of Ti, Cr, Fe and Co between gases by 0.45 eV on average, or 18% (HSE06 by 0.30 eV). The scale of Hf is set in a metallic crystal, and carries over to other materials less well. On such scales r²SCAN's binding energies of gases were off from measurements by -0.1 to +0.1 eV for Sn, -1.2 to -0.3 eV for Ti, -1.1 to -0.3 eV for Cr, +0.3 to +0.4 eV for Fe and +0.2 to +0.9 eV for Co (at most 0.3%), and no other element was tested. A distance between such a line and another element's has that error too, and shifts between like compounds should be surer. On the molecules by which we chose the PAW files, r²SCAN's shifts differed on average from those of all-electron PySCF, whose whole core relaxes, by 0.04 eV for Hf (2%; 3 molecules; 0.25 eV in the final-state part alone), 0.04 eV for N (1%; 8 molecules; 0.02 eV in the final-state part alone), 0.05 eV for C (1%; 10 molecules; 0.03 eV in the final-state part alone) and 0.03 eV for O (2%; 8 molecules; 0.05 eV in the final-state part alone). In tests on a few insulators and semiconductors, a line moved by 0.03 eV on average and 0.16 at most with the holes twice as far apart, at the same coverage (21 holes, in PBEsol); by 0.03 eV on average and 0.10 at most with a thicker slab (9 holes, in PBEsol); by 0.01 eV on average and 0.08 at most with a finer k-mesh (15 holes, in PBEsol); by 0.03 eV on average and 0.13 at most with a cutoff of 600 eV and exact projectors (9 holes, in r²SCAN). Between our thin slabs of one compound, the distance of the substrate's own lines from each other varies by up to about 0.4 eV (0.7 in SrTiO₃). No shift of a surface species from a free molecule was checked against measurements, and such a one also has the error of the face's vacuum level. The lines are for this coverage, and include the field of the species in the other cells. In three PBEsol tests outside metals, a quarter of the coverage moved a line by 0.14 to 0.37 eV, or 14 to 27% of the species' change to the vacuum level. A line also depends on its structure: bonds 0.02 Å shorter moved one molecule's Hf 4f by 0.22 eV.", "not_calculated": "The lines of 1 further sort of atom in or beside the species.", "substrate": {"about": "Its own lines are of a hole on one atom near the clean slab's middle, which is only 6 Å under its outermost atoms, moved by their initial-state shifts to the mean of that element's atoms there.", "binding_energy_eV": {"Hf 4f7/2": {"r²SCAN": 20.53, "HSE06": 20.5, "PBEsol": 20.19}, "O 1s": {"r²SCAN": 534.35, "HSE06": 534.35, "PBEsol": 534.51}}, "standard_deviation_of_those_atoms'_levels_in_r²SCAN_eV": {"Hf": 0.2, "O": 0.3}, "electronic_permittivity_in_the_slab's_middle_in_r²SCAN": 4.3, "change_of_the_vacuum_level_from_the_clean_face's_in_r²SCAN_eV": 0.1}, "lines": [{"line": "Hf 4f7/2", "atom": "Hf1", "which_is": "Hf in C4H12HfN2, bonded to 2 N, and to 4 O of the surface", "atoms_like_it_with_itself": 1, "bond_lengths_ang": {"N": [2.04, 2.28], "surface O": [1.95, 2.13, 2.21, 2.33]}, "height_over_the_clean_face's_outermost_heavy_atom_ang": -0.7, "binding_energy_eV": {"r²SCAN": 20.24, "HSE06": 20.23, "PBEsol": 19.92}, "shifts": [{"from": "the substrate's own line", "eV": {"r²SCAN": -0.28, "HSE06": -0.27, "PBEsol": -0.27}, "initial-state_part_in_r²SCAN_eV": -0.42, "final-state_part_in_r²SCAN_eV": 0.14}, {"from": "free Hf(NMe2)4's Hf bonded to 4 N", "eV": {"r²SCAN": 0.05, "HSE06": 0.04, "PBEsol": 0.0}, "initial-state_part_in_r²SCAN_eV": 0.79, "final-state_part_in_r²SCAN_eV": -0.74}], "in_r²SCAN": {"bader_charge_without_and_with_the_hole_e": [2.51, 2.58], "species'_gain_of_bader_electrons_with_the_hole": 0.49, "correction_for_the_hole's_images_already_included_eV": 2.84}}, {"line": "N 1s", "atom": "N2", "which_is": "N in C4H12HfN2, bonded to 2 C and Hf, and to Hf of the surface", "atoms_like_it_with_itself": 1, "bond_lengths_ang": {"C": [1.46, 1.47], "Hf": [2.28], "surface Hf": [2.32]}, "height_over_the_clean_face's_outermost_heavy_atom_ang": -0.8, "binding_energy_eV": {"r²SCAN": 402.23, "HSE06": 402.34, "PBEsol": 402.39}, "shifts": [{"from": "free Hf(NMe2)4's N bonded to 2 C and Hf", "eV": {"r²SCAN": -0.73, "HSE06": -0.66, "PBEsol": -0.74}, "initial-state_part_in_r²SCAN_eV": 0.22, "final-state_part_in_r²SCAN_eV": -0.95}], "in_r²SCAN": {"bader_charge_without_and_with_the_hole_e": [-1.31, -1.21], "species'_gain_of_bader_electrons_with_the_hole": 0.24, "correction_for_the_hole's_images_already_included_eV": 2.8}}, {"line": "C 1s", "atom": "C3", "which_is": "C in C4H12HfN2, bonded to 3 H and N", "atoms_like_it_with_itself": 4, "bond_lengths_ang": {"H": [1.09, 1.1, 1.1], "N": [1.46]}, "height_over_the_clean_face's_outermost_heavy_atom_ang": -0.4, "binding_energy_eV": {"r²SCAN": 289.62, "HSE06": 289.67, "PBEsol": 289.56}, "shifts": [{"from": "free Hf(NMe2)4's C bonded to 3 H and N (the mean of 8 such atoms, at 290.92 eV in r²SCAN, which lie from 290.85 to 290.98)", "eV": {"r²SCAN": -1.3, "HSE06": -1.27, "PBEsol": -1.33}, "initial-state_part_in_r²SCAN_eV": -0.2, "final-state_part_in_r²SCAN_eV": -1.1}], "in_r²SCAN": {"bader_charge_without_and_with_the_hole_e": [0.36, -0.78], "species'_gain_of_bader_electrons_with_the_hole": 0.16, "range_of_the_like_atoms'_initial-state_shifts_from_this_one_eV": [-0.05, 0.07], "correction_for_the_hole's_images_already_included_eV": 2.82}}, {"line": "N 1s", "atom": "N4", "which_is": "N in C4H12HfN2, bonded to 2 C and Hf", "atoms_like_it_with_itself": 1, "bond_lengths_ang": {"C": [1.45, 1.46], "Hf": [2.04]}, "height_over_the_clean_face's_outermost_heavy_atom_ang": 0.9, "binding_energy_eV": {"r²SCAN": 402.05, "HSE06": 402.08, "PBEsol": 402.21}, "shifts": [{"from": "free Hf(NMe2)4's N bonded to 2 C and Hf", "eV": {"r²SCAN": -0.91, "HSE06": -0.92, "PBEsol": -0.92}, "initial-state_part_in_r²SCAN_eV": -0.04, "final-state_part_in_r²SCAN_eV": -0.87}], "in_r²SCAN": {"bader_charge_without_and_with_the_hole_e": [-1.31, -1.2], "species'_gain_of_bader_electrons_with_the_hole": 0.22, "correction_for_the_hole's_images_already_included_eV": 3.02}}, {"line": "O 1s", "atom": "O5", "which_is": "surface O bonded to H and Hf, and to Hf of the species", "atoms_like_it_with_itself": 2, "bond_lengths_ang": {"H": [0.97], "Hf": [2.35], "species Hf": [2.13]}, "hydrogen_bonds": ["accepted from O, 1.64 Å from the H", "donated to O, 2.14 Å from the H"], "height_over_the_clean_face's_outermost_heavy_atom_ang": -2.5, "binding_energy_eV": {"r²SCAN": 535.91, "HSE06": 535.89, "PBEsol": 535.93}, "shifts": [{"from": "the substrate's own line", "eV": {"r²SCAN": 1.57, "HSE06": 1.54, "PBEsol": 1.42}, "initial-state_part_in_r²SCAN_eV": 0.76, "final-state_part_in_r²SCAN_eV": 0.81}], "in_r²SCAN": {"bader_charge_without_and_with_the_hole_e": [-1.32, -0.84], "range_of_the_like_atoms'_initial-state_shifts_from_this_one_eV": [0.0, 0.06], "correction_for_the_hole's_images_already_included_eV": 2.62}}, {"line": "Hf 4f7/2", "atom": "Hf6", "which_is": "surface Hf bonded to 6 O, and to N of the species", "atoms_like_it_with_itself": 1, "bond_lengths_ang": {"O": [2.01, 2.07, 2.09, 2.21, 2.26, 2.35], "species N": [2.32]}, "height_over_the_clean_face's_outermost_heavy_atom_ang": -3.1, "binding_energy_eV": {"r²SCAN": 20.65, "HSE06": 20.65, "PBEsol": 20.3}, "shifts": [{"from": "the substrate's own line", "eV": {"r²SCAN": 0.13, "HSE06": 0.15, "PBEsol": 0.11}, "initial-state_part_in_r²SCAN_eV": 0.12, "final-state_part_in_r²SCAN_eV": 0.01}], "in_r²SCAN": {"bader_charge_without_and_with_the_hole_e": [2.64, 2.77], "correction_for_the_hole's_images_already_included_eV": 2.56}}, {"line": "O 1s", "atom": "O7", "which_is": "surface O bonded to 2 Hf, and to Hf of the species", "atoms_like_it_with_itself": 1, "bond_lengths_ang": {"Hf": [1.96, 2.01], "species Hf": [2.33]}, "height_over_the_clean_face's_outermost_heavy_atom_ang": -2.2, "binding_energy_eV": {"r²SCAN": 534.23, "HSE06": 534.23, "PBEsol": 534.38}, "shifts": [{"from": "the substrate's own line", "eV": {"r²SCAN": -0.12, "HSE06": -0.12, "PBEsol": -0.13}, "initial-state_part_in_r²SCAN_eV": -0.25, "final-state_part_in_r²SCAN_eV": 0.13}], "in_r²SCAN": {"bader_charge_without_and_with_the_hole_e": [-1.28, -0.77], "correction_for_the_hole's_images_already_included_eV": 2.64}}, {"line": "O 1s", "atom": "O8", "which_is": "surface O bonded to Hf, and to Hf of the species", "atoms_like_it_with_itself": 1, "bond_lengths_ang": {"Hf": [1.97], "species Hf": [1.95]}, "height_over_the_clean_face's_outermost_heavy_atom_ang": -0.3, "binding_energy_eV": {"r²SCAN": 534.09, "HSE06": 534.07, "PBEsol": 534.25}, "shifts": [{"from": "the substrate's own line", "eV": {"r²SCAN": -0.26, "HSE06": -0.28, "PBEsol": -0.27}, "initial-state_part_in_r²SCAN_eV": -0.4, "final-state_part_in_r²SCAN_eV": 0.14}], "in_r²SCAN": {"bader_charge_without_and_with_the_hole_e": [-1.22, -0.72], "correction_for_the_hole's_images_already_included_eV": 2.78}}], "agreement_of_the_functionals": {"shifts_whose_sign_they_agree_on": 8, "shifts_whose_sign_they_disagree_on": 0, "other_shifts_within_0.1_eV_of_zero_in_one_or_more": 1, "their_mean_span": "0.05 eV, or 8% of the shifts' mean size"}, "clean_face's_top_atoms'_binding_energies_in_r²SCAN_eV": ["O bonded to H and 2 Hf, 2.6 Å deep: 535.39", "O bonded to H and 2 Hf, 1.3 Å deep: 536.52", "Hf bonded to 6 O, 3.3 Å deep: 20.79", "O bonded to H and Hf, 1.5 Å deep: 535.20", "Hf bonded to 7 O, 3.3 Å deep: 20.74", "O bonded to 3 Hf, 3.4 Å deep: 534.43", "O bonded to 4 Hf, 3.5 Å deep: 533.94", "O bonded to 4 Hf, 3.2 Å deep: 534.44"], "structure": {"about": "In Å, with z along the outward normal. The atoms with lines are numbered, and the rest of the species and the slab's nearest atoms follow.", "cell_ang": [[11.045, 0.0, 0.0], [-0.301, 10.819, 0.0], [0.0, 0.0, 26.0]], "atoms": ["Hf1 0.00 0.00 0.00", "N2 2.27 0.10 -0.09", "C3 3.01 1.28 0.35", "N4 -0.22 1.16 1.67", "O5 0.45 1.04 -1.81", "Hf6 2.25 -0.38 -2.36", "O7 0.85 -1.55 -1.51", "O8 -0.82 -1.71 0.45", "C 2.87 -1.06 0.60", "H 4.08 1.20 0.08", "H 2.61 2.18 -0.11", "H 2.96 1.40 1.44", "H 2.38 -1.99 0.30", "H 2.78 -0.96 1.69", "H 3.94 -1.14 0.37", "C -1.10 0.69 2.72", "C 0.28 2.48 1.98", "H -1.49 -0.31 2.49", "H -0.58 0.63 3.69", "H -1.96 1.36 2.85", "H 0.90 2.87 1.18", "H -0.55 3.19 2.14", "H 0.87 2.48 2.91", "H -0.26 1.06 -2.47", "H 0.78 2.57 -1.35", "Hf -0.66 -2.74 -1.22", "O 1.61 -0.16 -4.32", "O 4.33 -0.20 -2.17", "O 3.14 -2.31 -2.96", "O -2.05 0.45 -0.69", "O 2.83 1.74 -2.93", "O 1.04 3.53 -1.20", "H -2.30 1.36 -0.47", "H -3.14 -3.08 0.01", "H -0.15 -4.47 0.76", "O -2.66 -3.67 -0.58", "O 0.60 -2.78 -4.11", "O -1.88 -1.79 -2.50", "O 0.05 -4.53 -0.17", "O -2.12 1.05 -3.54", "Hf 2.49 3.93 -2.67", "O 4.49 3.51 -2.38", "Hf 5.00 1.56 -3.03", "Hf 5.11 -1.87 -3.17", "Hf 2.26 1.64 -5.02", "O -0.98 3.74 -3.26", "H -2.77 3.86 -0.42"]}, "run_times": ["the ground state of a slab in VASP, in PBEsol and then r²SCAN and then HSE06, with its answer to a field (122 atoms): 2,868 s on 16 vCPUs (AMD EPYC).", "a core hole of a slab in VASP, in PBEsol and then r²SCAN and then HSE06, 8 runs (122 atoms): 1,266 to 2,107 s each on 16 vCPUs (AMD EPYC, Intel Xeon)."]}